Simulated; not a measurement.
{"formula": "Cs2SrV4O12", "space_group": "P4/mmm", "property": "effective masses", "method": {"name": "r²SCAN without spin–orbit coupling or phonons, as the bare bands' conductivity masses, averaged over each edge's carriers at 300 K", "program": "The DFT code and BoltzTraP2 26.3.1"}, "notes": ["A carrier's mass is the harmonic mean over directions.", "The distance to the next band is the least at one k-point, among the states within 0.1 eV of the edge.", "A density-of-states mass gives the effective density of states at 300 K, and can lie under the conductivity mass where a band isn't parabolic.", "The remaining notes are on the crystal's structure and ground state.", "In a chromate or an alkali metal's vanadate, the gap in r²SCAN can be too wide, as four were by 15 to 23% in our tests."], "caution": "Some of these results are doubtful; see the notes after them.", "values": {"electron_mass_mₑ": 3.3, "electron_masses_by_direction_mₑ": {"in the ab plane": 3.4, "along c": 3.1}, "electron_density_of_states_mass_mₑ": 2.8, "effective_density_of_conduction_states_at_300_K_per_cm3": 1.2e+20, "conduction_bottom_at": "M", "distance_to_the_next_conduction_band_eV": 0.05, "hole_mass_mₑ": 3.6, "hole_masses_by_direction_mₑ": {"in the ab plane": 4.8, "along c": 2.4}, "hole_density_of_states_mass_mₑ": 3.5, "effective_density_of_valence_states_at_300_K_per_cm3": 1.6e+20, "valence_top_at": "M", "distance_to_the_next_valence_band_eV": 0.13}, "structure": {"cell": {"a": 7.922, "c": 5.612}, "sites": [["Cs", "2e", 0, 0.5, 0.5], ["Sr", "1b", 0, 0, 0.5], ["V", "4j", 0.2773, 0.2773, 0], ["O", "4n", 0.2371, 0.5, 0], ["O", "8r", 0.1938, 0.1938, 0.2402]], "relaxed_in": "r²SCAN", "starting_structure": "a measured one from the Crystallography Open Database"}, "ground_state": {"method": "r²SCAN", "program": "dft", "energy_above_hull_meV_per_atom": 0, "magnetic_order": "none"}, "notes_on_the_results": {"on_the_method": {"known_error": "We have no test on bands as narrow as its electrons' and holes', whose masses depend strongly on the functional, and whose real carriers often hop as small polarons."}}, "run_times": {"this_property": ["r²SCAN single point with band energies, 2 runs (19 atoms, 24 k-points): 11 s (bands at 21 k-points) and 12 s (bands at 26 k-points) on 4 vCPUs (AMD EPYC).", "r²SCAN single point with band energies, 3 runs (19 atoms, 24 k-points): from 14 s (bands at 100 k-points) to 20 s (bands at 320 k-points) on 16 vCPUs (AMD EPYC), summing to 50 s.", "BoltzTraP2, band interpolation and Boltzmann transport (19 atoms, 9 bands, 123 irreducible k-points): 5 s on 4 vCPUs (AMD EPYC).", "Together these used 15 vCPU-minutes."]}}